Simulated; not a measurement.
{"property": "formation energy and charge levels of a defect in a 2D semiconductor or insulator", "host": "monolayer TiS₃ (ZrSe₃ type)", "formula": "TiS3", "defect": "a vacancy on an inner site of S", "symbol": "v_S(inner)", "series": ["Atoms on an inner site of S, in monolayer TiS₃, with what is put in changing", "Monolayers with a vacancy on the site of an anion, with the host changing"], "method": "Plane-wave PAW DFT in our DFT code, on a free-standing monolayer that repeats only in its plane, with no symmetry and no vibrations. r²SCAN+rVV10 made 70 rough relaxations in a cell of 64 sites at one k-point, from different sites, remade bonds, random moves and net spins, and from the lowest neutral shapes among 120 relaxations in the learned potential PET-MAD and in another. r²SCAN+rVV10 relaxed the lowest few at each charge in the main cell of 192 sites at Γ, and HSE06, which has no dispersion here, relaxed the lowest few of those, and each charge's shape at the next. r²SCAN+rVV10 also tried HSE06's lowest. rev-vdW-DF2 relaxed only r²SCAN+rVV10's lowest, or failing that HSE06's. Each of these three functionals has its own lattice, which is held. Forces were brought under 0.025 eV/Å. The charges from −2 to +2 were tried. The screened hybrid is a single point on HSE06's structure. It is r²SCAN with a share of exact exchange that follows the sheet's calculated screening, from 8% at short range to 100% at long range. Spin–orbit coupling is only in the values that name it, which are single points with any moment along the normal. Each listed charge's lowest state in the main cell was tested by our DFT code's search for lower electronic states. A charged cell is corrected to a lone defect by our own form of the dielectric-slab correction (after Komsa and others, Phys. Rev. X 4, 031044), with r²SCAN+rVV10's static polarisabilities and the far atoms' potentials.", "lab_check_and_known_error": "This kind missed its lab check for levels, sites and ionisation energies, and passed it for the type of doping. The levels were measured by tunnelling in Mo and W dichalcogenides on substrates, while these sheets are free, and are themselves uncertain by 0.1 to 0.35 eV. With spin–orbit shifts added, HSE06's one-electron levels missed 21 measured depths by 0.30 eV on average (14% of the gap, against a mark of 10%), mostly by being shallower, and ordered 87% of clearly different pairs rightly. Its charge transition levels missed 12 by 0.29 eV (15%), the screened hybrid's by 0.27 (14%), and both ordered only 55% rightly. HSE06 had the measured type of doping in 24 of 26 cases, and the site, shape or spin in 10 of 14, some of them measured on thicker crystals, and two hosts' ionisation energies missed by 3% on average. Before doubtful measurements were set aside those were 25 of 29, 10 of 15 and, for three hosts, 6%. No formation energy was checked against a measurement. In r²SCAN+rVV10, and mostly in Mo and W dichalcogenides, a cell about twice as large moved formation energies and levels by 0.02 eV on average (under 1% of the mean energy or gap), though a shallow carrier's can move by 0.2. In that functional VASP repeated 49 formation energies to 0.02 eV on average (0.7% of their mean size), and 99 levels to under 0.01 eV (0.3% of the gap). In 59 cases from across this kind, a search with three times the starts found an HSE06 state that was over 0.1 eV lower (4% of a typical gap) at 10 of 195 charges, by up to 0.85 eV, though at none in a Mo or W dichalcogenide.", "definitions": "A defect counts as named while its guests stay near their sites and no other atom leaves its own by most of a bond. Other defects of the same atoms, such as swaps, weren't searched in full. Charge transition levels are thermodynamic, between the lowest shapes and spins found at each charge, and include the weakly screened energy of charging a sheet in vacuum. Of the band gaps, only the screened hybrid's and G₀W₀'s have that energy too, so a level just beyond another method's edge (a negative depth) can be inside a free sheet's gap. The screened hybrid's depths can be a few tenths of an eV too large, as its gap is mostly wider than G₀W₀'s and lacks spin–orbit coupling. A substrate or a dielectric would narrow the gap, and make donors and acceptors shallower. A carrier spreads over the cell if its mean weight on the outer half of the atoms is over 60% of that on all. A charge that is only such a carrier isn't counted, and a method that doesn't hold a charge has no value for its levels. A defect that is positive at mid-gap acts as a donor, and one that is negative as an acceptor, while a neutral one may still be a deep trap. There two charges are given where a level lies within 0.1 eV, and a neutral defect's spread carrier counts as given up. The screening length is 2π times the in-plane polarisability. One-electron levels are Kohn–Sham eigenvalues above that method's valence band, aligned by the far atoms with no charge correction. They're among the ten bands on either side of the last filled one, less those that spread over the cell. Without spin or spin–orbit coupling each holds two electrons. HSE06's solid reservoirs have r²SCAN+rVV10's cells, which are scaled to its own minimum unless they hold layers, chains or molecules. In a limit that is rich in one of the host's elements, the monolayer sets the other's, and no further compound is considered. A method in which the monolayer is unstable against its elements has no such limits. Heights count from the bent sheet, and nearest atoms are in Å from the defect's middle, with z along the normal. Moments are Hirshfeld's. A small v is a vacancy.", "notes": ["In HSE06 and r²SCAN+rVV10 neutral v_S(inner) is metastable, since the same atoms are lower as another defect, which is described at the end. No barrier between them was calculated, and no other neutral value is of that form.", "v_S(inner)(0) is counted, in r²SCAN+rVV10 and the runs that start from it, with a net spin of 0 μB.", "v_S(inner)(0) has another spin within 0.05 eV in HSE06, so its spin is undecided.", "In r²SCAN+rVV10 the level to the charge -1 lies well inside the conduction band, and isn't listed.", "At the charge -2, HSE06 didn't hold a further electron at the defect.", "In the screened hybrid the charge +2 is stable over less than 0.15 eV, which is within the method's error."], "host_values": {"lattice_constants_Å": {"HSE06": [3.395, 5.007], "r²SCAN+rVV10": [3.401, 5.007], "rev-vdW-DF2": [3.396, 4.993]}, "bonds_in_HSE06_Å": {"S–S": [2.03], "Ti–S": [2.44, 2.47, 2.66]}, "band_gap_eV": {"HSE06": 1.09, "screened hybrid": 1.51, "r²SCAN+rVV10": 0.52, "rev-vdW-DF2": 0.3, "r²SCAN+rVV10 with spin–orbit coupling": 0.52, "G₀W₀ from r²SCAN, on HSE06's structure": 1.37}, "valence_band_from_the_vacuum_eV": {"HSE06": -5.76, "screened hybrid": -6.03, "r²SCAN+rVV10": -5.59, "rev-vdW-DF2": -5.58, "r²SCAN+rVV10 with spin–orbit coupling": -5.59}, "static_screening_length_in_r²SCAN+rVV10_Å": 69.6, "formation_energy_eV_per_formula_unit": {"HSE06": -4.48, "r²SCAN+rVV10": -4.47, "rev-vdW-DF2": -4.16}}, "formation_energy_when_neutral_eV": {"caution": "Some of these results are doubtful; see the notes after them.", "from α-S": {"HSE06": 2.7, "r²SCAN+rVV10": 2.61, "rev-vdW-DF2": 2.41}, "Ti-rich": {"HSE06": 1.2, "r²SCAN+rVV10": 1.12, "rev-vdW-DF2": 1.02}, "S-rich": {"HSE06": 2.7, "r²SCAN+rVV10": 2.61, "rev-vdW-DF2": 2.41}, "notes_on_the_results": {"caution": ["A carrier spreads over the cell, so this value depends on the cell's size. In r²SCAN+rVV10 it moves by +0.27 eV from Γ to the zone's boundary. At the charge 0, r²SCAN+rVV10 has another shape or spin than HSE06, and rev-vdW-DF2 starts from that. At the charge 0 the same atoms were 2.5 eV lower as another defect, in HSE06, which isn't counted."]}}, "charge_with_the_Fermi_level_at_mid_gap": {"HSE06": "+1", "screened hybrid": "+1", "r²SCAN+rVV10": "+1", "rev-vdW-DF2": "+1"}, "charges_stable_within_the_gap": {"HSE06": [1, 0], "screened hybrid": [2, 1, 0]}, "charge_transition_levels": [{"transition": "(+2/+1)", "from_the_vacuum_eV": {"HSE06": -5.94, "screened hybrid": -6.01, "r²SCAN+rVV10": -6.06, "rev-vdW-DF2": -6.18, "r²SCAN+rVV10 with spin–orbit coupling": -6.06}, "above_the_valence_band_eV": {"HSE06": -0.17, "screened hybrid": 0.02, "r²SCAN+rVV10": -0.47, "rev-vdW-DF2": -0.6, "r²SCAN+rVV10 with spin–orbit coupling": -0.47}, "below_the_conduction_band_eV": {"HSE06": 1.26, "screened hybrid": 1.49, "r²SCAN+rVV10": 0.99, "rev-vdW-DF2": 0.9, "r²SCAN+rVV10 with spin–orbit coupling": 0.99}}, {"transition": "(+1/0)", "caution": "Some of these results are doubtful; see the notes after them.", "from_the_vacuum_eV": {"HSE06": -4.97, "screened hybrid": -5.12, "r²SCAN+rVV10": -5.34, "rev-vdW-DF2": -5.56, "r²SCAN+rVV10 with spin–orbit coupling": -5.34}, "above_the_valence_band_eV": {"HSE06": 0.79, "screened hybrid": 0.91, "r²SCAN+rVV10": 0.25, "rev-vdW-DF2": 0.02, "r²SCAN+rVV10 with spin–orbit coupling": 0.25}, "below_the_conduction_band_eV": {"HSE06": 0.3, "screened hybrid": 0.6, "r²SCAN+rVV10": 0.27, "rev-vdW-DF2": 0.28, "r²SCAN+rVV10 with spin–orbit coupling": 0.27}, "notes_on_the_results": {"caution": ["A carrier spreads over the cell, so this is a shallow, band-like level whose depth is mostly set by the cell's size, above all in the screened hybrid. In r²SCAN+rVV10 it moves by +0.20 eV from Γ to the zone's boundary. At the charge 0, r²SCAN+rVV10 has another shape or spin than HSE06, and rev-vdW-DF2 starts from that. At the charge 0 the same atoms were 2.5 eV lower as another defect, in HSE06, which isn't counted."]}}], "agreement_of_the_methods": "HSE06, r²SCAN+rVV10 and rev-vdW-DF2 agree on the sign of the formation energy from the elements, and span 0.29 eV, or 11% of the largest. HSE06, screened hybrid, r²SCAN+rVV10 and rev-vdW-DF2 agree on its charge at mid-gap. From the vacuum, the 4 functionals' (+2/+1) levels span 0.24 eV, or 22% of HSE06's gap. From the vacuum, the 4 functionals' (+1/0) levels span 0.59 eV, or 54% of HSE06's gap.", "states": [{"charge": 2, "method": "HSE06", "net_spin_μB": 0, "structure": "A site of S is empty, and around it Ti–Ti is 3.66 Å, against 3.40 Å in the perfect sheet.", "one_electron_levels_in_the_gap_eV": {"HSE06": ["0.91: empty, 70% on Ti, 31% on S", "1.04: empty, 71% on Ti, 29% on S"], "r²SCAN+rVV10 with spin–orbit coupling": ["0.32 (×2): empty", "0.45 (×2): empty"]}, "charge_correction_eV": 2.78, "nearest_atoms": ["Ti -1.83 0.00 -1.42", "Ti 1.83 0.00 -1.42", "Ti 0.00 2.73 1.33", "Ti 0.00 -2.73 1.34", "S 1.66 2.40 -0.41", "S 1.66 -2.41 -0.41", "S -1.66 -2.41 -0.41", "S -1.66 2.41 -0.41", "S 1.63 -1.51 2.74", "S -1.63 1.51 2.74", "S 1.63 1.52 2.75", "S -1.63 -1.52 2.75", "S 0.00 1.02 -2.73", "S 0.00 -1.02 -2.73", "S -3.34 0.00 0.43", "S 3.34 0.00 0.43"]}, {"charge": 1, "method": "HSE06", "net_spin_μB": 1, "structure": "A site of S is empty, and around it Ti–Ti is 3.46 Å, against 3.40 Å in the perfect sheet.", "largest_moments_μB": ["Ti 0.38", "Ti 0.38", "Ti 0.07", "Ti 0.07"], "one_electron_levels_in_the_gap_eV": {"HSE06": ["0.16: up, filled, 71% on Ti, 29% on S"], "r²SCAN+rVV10 with spin–orbit coupling": ["0.21: filled"]}, "charge_correction_eV": 0.69, "nearest_atoms": ["Ti 1.73 0.00 -1.38", "Ti -1.73 0.00 -1.38", "Ti 0.00 -2.71 1.32", "Ti 0.00 2.71 1.32", "S 1.65 -2.45 -0.41", "S -1.65 -2.45 -0.41", "S 1.65 2.45 -0.41", "S -1.65 2.45 -0.41", "S 1.63 -1.50 2.74", "S -1.63 1.51 2.74", "S -1.63 -1.51 2.74", "S 1.63 1.51 2.74", "S 3.34 0.00 0.44", "S -3.34 0.00 0.44", "S 0.00 -1.01 -2.80", "S 0.00 1.01 -2.80"]}, {"charge": 0, "method": "HSE06", "net_spin_μB": 2, "structure": "A site of S is empty, and around it Ti–Ti is 3.47 Å, against 3.40 Å in the perfect sheet.", "largest_moments_μB": ["Ti 0.40", "Ti 0.40", "Ti 0.11", "Ti 0.11"], "electrons_spread_over_the_cell": 1, "one_electron_levels_in_the_gap_eV": {"HSE06": ["0.18: up, filled, 71% on Ti, 29% on S"], "r²SCAN+rVV10 with spin–orbit coupling": ["0.24: filled"]}, "nearest_atoms": ["Ti 1.73 0.00 -1.38", "Ti -1.73 0.00 -1.38", "Ti 0.00 -2.70 1.32", "Ti 0.00 2.70 1.32", "S 1.65 -2.46 -0.41", "S -1.65 -2.46 -0.41", "S 1.65 2.46 -0.41", "S -1.65 2.46 -0.41", "S 1.63 -1.50 2.74", "S -1.63 1.50 2.74", "S -1.63 -1.50 2.74", "S 1.63 1.51 2.74", "S 3.33 0.00 0.44", "S -3.33 0.00 0.44", "S 0.00 -1.02 -2.80", "S 0.00 1.01 -2.80"], "next_states_found": [{"higher_by_eV": {"HSE06": 0.04}, "net_spin_μB": 0, "structure": "A site of S is empty, and around it Ti–Ti is 3.39 Å, against 3.40 Å in the perfect sheet. Its moments are opposed (a broken-symmetry state), so this isn't a true gap between multiplets."}]}], "lowest_neutral_shapes_of_the_search": [{"method": "r²SCAN+rVV10, roughly, in the small cell", "above_the_lowest_eV": 0.0, "net_spin_μB": 2, "structure": "A site of S is empty, and around it Ti–Ti is 3.64 Å, against 3.40 Å in the perfect sheet."}, {"method": "r²SCAN+rVV10, roughly, in the small cell", "above_the_lowest_eV": 0.81, "net_spin_μB": 0, "structure": "A site of S is empty, and around it Ti–Ti is 3.48 Å, against 3.40 Å in the perfect sheet. Of the host's atoms, these have drawn together: S–S from 2.97 to 2.21 Å. Of the host's atoms, these have drawn apart: S–S from 2.04 to 2.51 Å and S–S from 2.04 to 2.58 Å."}], "the_same_neutral_atoms_as_another_defect": {"lower_by_eV": {"HSE06": 2.5, "r²SCAN+rVV10": 2.35}, "method": "HSE06", "net_spin_μB": 0, "structure": "One S lies 1.01 Å sideways from a site of S, with 2 Ti at 2.31 Å. A site of S is empty, and around it Ti–Ti is 3.42 Å, against 3.40 Å in the perfect sheet. Those two sites are 2.02 Å apart, in one plane of atoms."}, "run_times": ["r²SCAN+rVV10 single point in our DFT code (64 atoms): 19 s on 4 vCPUs (AMD EPYC).", "r²SCAN+rVV10 rough relaxations of the search, up to eight in turn, in our DFT code, 15 runs (63 atoms): 50 to 1,056 s each on 4 vCPUs (AMD EPYC, Intel Xeon).", "relaxations with a learned potential, and not DFT (63 atoms): 12 s on one shared H100.", "relaxations with the learned potential PET-MAD, and not DFT (63 atoms): 99 s on 16 vCPUs (Intel Xeon).", "r²SCAN+rVV10 single point in our DFT code, 5 runs (191 to 192 atoms): 58 to 320 s each on 16 vCPUs (AMD EPYC, AMD EPYC 9755, Intel Xeon).", "r²SCAN+rVV10 relaxation in our DFT code, 12 runs (191 atoms): 58 to 405 s each on 16 vCPUs (AMD EPYC, Intel Xeon).", "HSE06 single point in our DFT code (192 atoms): 14 s on one H200.", "HSE06 relaxation in our DFT code, 5 runs (191 atoms): 299 to 1,194 s each on 16 vCPUs (AMD EPYC, AMD EPYC 9755, Intel Xeon).", "HSE06 relaxation in our DFT code, 4 runs (191 atoms): 12 to 17 s each on one H200.", "r²SCAN+rVV10 search for a lower electronic state in our DFT code, 5 runs (191 atoms): 353 to 1,240 s each on 16 vCPUs (AMD EPYC, Intel Xeon).", "HSE06 search for a lower electronic state in our DFT code (191 atoms): 53 s on one H200.", "HSE06 search for a lower electronic state in our DFT code, 4 runs (191 atoms): 52 to 268 s each on one H100.", "screened hybrid single point in our DFT code (192 atoms): 42 s on one H200.", "screened hybrid single point with a search for a lower electronic state in our DFT code, 3 runs (191 atoms): 65 to 155 s each on one H100.", "rev-vdW-DF2 single point in our DFT code (192 atoms): 39 s on 16 vCPUs (AMD EPYC).", "rev-vdW-DF2 relaxation with a search for a lower electronic state in our DFT code, 3 runs (191 atoms): 177 to 1,023 s each on 16 vCPUs (AMD EPYC 9755, Intel Xeon).", "r²SCAN+rVV10 spin–orbit single point in our DFT code (192 atoms): 20 s on one H200.", "r²SCAN+rVV10 spin–orbit single point with a search for a lower electronic state in our DFT code, 3 runs (191 atoms): 27 to 54 s each on one H100."]}